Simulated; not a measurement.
{"formula": "SrAu2Sn", "space_group": "Pnma", "property": "electric field gradients and quadrupole couplings", "method": {"name": "r²SCAN", "program": "dft", "known_error": "These runs use's own PAW data, which differ from the ground state's."}, "notes": ["The gradients are for atoms at rest. Vzz is the tensor's principal value of largest size. A coupling is the size of eQVzz/h, for the isotope's tabulated quadrupole moment Q (Stone, IAEA, INDC(NDS)-0833, 2021).", "Spin–orbit coupling is left out, which can move the gradients at and beside Au and Sn. In our tests it moved some heavy elements' by next to nothing, and Bi's in Bi₂Se₃ by over half."], "caution": "Some of these results are doubtful; see the notes after them.", "structure": {"cell": {"a": 8.398, "b": 7.146, "c": 6.672}, "sites": [["Sr", "4c", 0.0205, 0.25, 0.1637], ["Au", "8d", 0.2023, 0.0532, 0.5642], ["Sn", "4c", 0.3896, 0.25, 0.8464]], "relaxed_in": "r²SCAN", "starting_structure": "a calculated one from the Alexandria database"}, "values": {"sites": {"Sr": {"Vzz_1e21_V_per_m2": -2.36, "asymmetry": 0.84, "isotope": "87Sr", "quadrupole_coupling_size_MHz": 17.4, "highest_NQR_line_MHz": 2.73}, "Au": {"Vzz_1e21_V_per_m2": -25.8, "asymmetry": 0.62, "Vzz_axis": "at 12° to its shortest bond (to Sn)", "isotope": "197Au", "quadrupole_coupling_size_MHz": 341, "highest_NQR_line_MHz": 181}, "Sn": {"Vzz_1e21_V_per_m2": 7.59, "asymmetry": 0.63}}}, "ground_state": {"method": "r²SCAN", "program": "dft", "energy_above_hull_meV_per_atom": 30, "magnetic_order": "none"}, "notes_on_the_results": {"notes": ["By Löwdin's projections in the DFT code, Au's d orbitals hold 9.68 electrons, and dxy + dx²−y² − (dxz + dyz)/2 − dz² is +0.06, with z along the axis of Vzz. These counts move charge from anions to cations, so they compare only between sites with like neighbours, and to about 0.03 electron. A positive imbalance makes Vzz more positive, but uneven p orbitals, which aren't counted, often outweigh it.", "The gradient at Au is less sure than the known error says. Those of linear gold(I) were 11 to 38% too small, and those of square-planar gold(III) up to 1.9 mm/s off, most of all where the measured one is near zero.", "At Sr and Sn, a coarser mesh of k-points may change the gradient by up to a quarter, or by 0.04 × 10²¹ V/m² where it is small.", "Where the asymmetry is near 1, Vzz's sign and axis say little."]}, "run_times": {"this_property": ["r²SCAN single point with electric field gradients (16 atoms, 490 k-points): 2.3 min on 4 vCPUs (Intel Xeon).", "r²SCAN single point with electric field gradients on a coarser k-mesh as a check (16 atoms, 240 k-points): 1.7 min on 4 vCPUs (Intel Xeon).", "r²SCAN single point (16 atoms, 240 k-points): 15 s on 16 vCPUs (AMD EPYC).", "Together these used 20 vCPU-minutes."]}}